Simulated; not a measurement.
{"reaction": "[Ru(H₂O)₆]²⁺ + C₆H₄N₃⁻ ⇌ [Ru(C₆H₄N₃)(H₂O)₅]⁺ + H₂O", "what": "Binding of C₆H₄N₃⁻, to give Ru(II) with 1 × benzotriazole, at a net charge of +1", "ligand": {"name": "benzotriazole", "as_a_neutral_molecule": "C₆H₅N₃", "SMILES_without_its_movable_protons,_and_with_its_donors_numbered": "c12ccccc1[n-:1][n:2][n:3]2"}, "about": "An equilibrium in water at 25 °C and infinite dilution, of the sort that decides what wet etches, cleans and polishes dissolve and keep in solution. A complex here has one central atom, and is given in its lowest form found, with whatever number of bound waters that has. Ions and ligands are crossed to fill series, so many of these species would really precipitate, polymerise or react further, or form too slowly to be seen, and none of that is considered.", "series": ["Binding of C₆H₄N₃⁻, to give M(II) with 1 × benzotriazole, at a net charge of +1", "Binding of L, with a charge of −1, to give Ru(II) with 1 × L, at a net charge of +1", "Binding of C₆H₄N₃⁻, to give Ru(II) with n × benzotriazole, at a net charge of +2 − n"], "method": {"solvent": "There are two models of the water, both inside a continuum. The fuller one gives each solute 12 explicit outer waters, beyond any that are bound to its centre. The other has no outer waters. The continuum has no hydrogen bonds, and hydrates small or highly charged ions too weakly, so without outer waters a reaction that neutralises charge is often too favourable by many powers of ten.", "structures": "The learned potential OrbMol-v2, with a cheap continuum and corrections from DFT, searched the number of bound waters, the donors, the protons' places, the shape and the conformation. The lowest forms were then relaxed in B3LYP-D4 by PySCF, in C-PCM water with SMD's radii, with def2-SVP on H to F, def2-TZVP on heavier atoms (less the main groups' f functions), and diffuse functions on N, chalcogens and halogens. They were ranked by their free energy in ωB97M-V, the main method, less 8 kJ/mol for each bound water, which is our estimate of its gain from outer waters. The lowest was given outer waters, as were any close second and any likely form with one or two more bound waters, which may last only among outer ones. The lowest of those was then taken, by that method and the potential's vibrations, or by DFT's own where those were in doubt. It's used in every method. The model with no outer waters uses the form from which that cluster was begun, which needn't be its own lowest. Except under its clusters, a species is described below as it is with no outer waters.", "outer_waters": "The learned potential searched about 250 arrangements of the outer waters on that form, and B3LYP-D4 relaxed the whole of the likeliest cluster in which the solute keeps its protons and ligands. Its vibrations are from one-sided differences of DFT's forces, less the potential's estimate of their anharmonic error. A solute X has the chemical potential of X(H₂O)₁₂, less that of (H₂O)₁₂ at a twelfth of the liquid's concentration. One minimum so stands for the liquid's many arrangements. Bound waters may come off as it relaxes, which leaves more than 12 outer ones, and those further ones are subtracted at water's own chemical potential. The solute's conformation isn't searched again among the waters, so it may keep an inner hydrogen bond that they would really open. A free ligand, or an ion with only water's ligands, usually has the mean of two or three independent searches. Any CCSD(T) value with outer waters is ωB97M-V's, plus what CCSD(T) changes in the reaction without them, in which each proton is for this counted as H₃O⁺ less H₂O. There is none if a species has another form among the waters.", "free_energies": "All methods share the terms for nuclear motion: a rigid rotor with B3LYP-D4's unscaled harmonic vibrations, from differences of its forces, with Grimme's free-rotor entropy for modes under about 100 cm⁻¹. Small imaginary wavenumbers, which waters' nearly free turns often give, count as real. The terms include the spin's multiplicity and the symmetry number, which for a complex and its clusters is that of its donors on the nearest ideal polyhedron, halved if it's chiral and its ligand isn't. A linear complex has the whole molecule's, if that is larger. Other forms, conformers and orbital degeneracy aren't counted. Solutes are at 1 mol/L, and water is the pure liquid.", "energies": "Final energies are single points by PySCF, in the def2-TZVPD basis with density fitting, in SMD's continuum of water at 25 °C, with SMD18's radii for Br and I and at least 2 Å for each metal. Elements past Kr have def2's scalar-relativistic core potentials, and there is no other relativity, no spin–orbit coupling and no counterpoise correction. The second continuum is C-PCM, with 1.2 times the van der Waals radii (1.32 Å for H, and at least 2.4 Å for metals) and no surface tensions. The values in a vacuum are on the same structures. There most ions with two or more negative charges don't bind their last electrons, which only the basis holds in. ", "water": "With outer waters, a water molecule's chemical potential is the step from (H₂O)₁₂ to (H₂O)₁₃, by the means of about 16 searches of each. Without them, it's that of one molecule in the continuum, at 55.34 mol/L.", "properties": "Charges, spins and Wiberg's bond orders are of ωB97M-V's orbitals in SMD, in intrinsic atomic orbitals that are built on the free atoms' Hartree–Fock orbitals. The frontier levels are that calculation's too, where the lowest empty one is often a diffuse state, and the dipole is about the centre of mass.", "tests": "Of 464 species that were searched again with twice the starts, 13 came out over 14 kJ/mol lower with outer waters, which is 2.5 powers of ten in a constant, and 13 as much higher. The largest fall was 25 kJ/mol. Of 925 searches of outer waters on ions that had several, 1 ended over 25 kJ/mol above their middle one, or the lower of two. Such a stray is left out, but wouldn't be noticed in a complex with a ligand, which nearly always has only one. In 189 reactions with no outer waters, ωB97M-V/def2-QZVPPD was 2.9 kJ/mol from the main method on average (4.2% of their free energies' mean size). In 189 reactions with no outer waters, ωB97M-V by Psi4 was 0.9 kJ/mol from the main method on average (1.3% of their free energies' mean size).", "runs": "The runs below include those on rival forms, whose warnings needn't apply to the forms that are used."}, "doubts": ["Some of these results are doubtful; see the notes after them."], "results": [{"model": "with 12 outer waters", "equation": "[Ru(H₂O)₆]²⁺ + C₆H₄N₃⁻ ⇌ [Ru(C₆H₄N₃)(H₂O)₅]⁺ + H₂O", "known_error": "Against 553 binding constants that were measured, or follow from measured constants, ωB97M-V's values with 12 outer waters were 2.5 powers of ten off on average (50% of their mean size), with a mean error of +1.8. The other methods' average misses were: PBE0-D3(BJ) 3.3, r²SCAN-D4 2.9, CCSD(T) 2.5 (on 131). Between like-charged cases that differ only in the ion or the ligand, the 2741 changes were off by 67% of their measured mean size, and 92% of the 1754 of a power of ten or more had the right sign. Within one oxidation state, the 2708 changes were off by 67% of their measured mean size, and 92% of the 1736 of a power of ten or more had the right sign. The check of ωB97M-V, whose marks were 2 powers of ten, 50% and 85%, was missed. For the 270 with a ligand that we class, like this one, as binding by one donor, the mean error was +0.3, with a standard deviation of 1.9. For the 137 with this case's charges, the mean error was +1.3, with a standard deviation of 2.0. Too few have this ion or this ligand to give an error for those.", "scatter": "Independent searches of one solute's outer waters scatter by about 6 kJ/mol, which here is a standard deviation of about 1.3 in the value.", "log₁₀ K of binding": {"ωB97M-V": 11.6, "PBE0-D3(BJ)": 15.1, "r²SCAN-D4": 17.3}, "agreement": "The 3 methods agree in sign, and span 5.7, or 49% of ωB97M-V's value. They share the structures and the model of the water, whose errors aren't in that spread."}, {"model": "with no outer waters", "equation": "[Ru(H₂O)₆]²⁺ + C₆H₄N₃⁻ ⇌ [Ru(C₆H₄N₃)(H₂O)₅]⁺ + H₂O", "known_error": "Against 553 binding constants that were measured, or follow from measured constants, ωB97M-V's values with no outer waters were 9.3 powers of ten off on average (185% of their mean size), with a mean error of +9.3. The other methods' average misses were: PBE0-D3(BJ) 10.0, r²SCAN-D4 10.1, LC-ωPBE-D3(BJ) 10.4, CCSD(T) 9.1 (on 188). Between like-charged cases that differ only in the ion or the ligand, the 2741 changes were off by 121% of their measured mean size, and 93% of the 1754 of a power of ten or more had the right sign. Within one oxidation state, the 2708 changes were off by 120% of their measured mean size, and 93% of the 1736 of a power of ten or more had the right sign. The check of ωB97M-V, whose marks were 2 powers of ten, 50% and 85%, was missed. For the 270 with a ligand that we class, like this one, as binding by one donor, the mean error was +6.9, with a standard deviation of 5.1. For the 137 with this case's charges, the mean error was +7.7, with a standard deviation of 4.2. Too few have this ion or this ligand to give an error for those.", "log₁₀ K of binding": {"ωB97M-V": 15.1, "PBE0-D3(BJ)": 19.2, "r²SCAN-D4": 21.1, "LC-ωPBE-D3(BJ)": 17.2}, "agreement": "The 4 methods agree in sign, and span 6.0, or 40% of ωB97M-V's value. They share the structures and the model of the water, whose errors aren't in that spread.", "in_another_continuum": {"ωB97M-V in C-PCM": 17.5}}], "free_energy's_parts_kJ_per_mol": {"ωB97M-V energy in a vacuum": -920.9, "ωB97M-V SMD solvation": 810.6, "B3LYP-D4 nuclear motion, with spin and symmetry": 23.9, "total with no outer waters": -86.4, "ωB97M-V change to the model with outer waters": 20.3, "total with 12 outer waters": -66.1}, "species": [{"species": "[Ru(H₂O)₆]²⁺", "spin": "singlet", "spins_tried": ["singlet"], "coordination_number": 6, "shape": "octahedral", "bonds_to_the_centre": [{"donor": "H₂O", "B3LYP-D4_lengths_Å": [2.135, 2.136, 2.136, 2.136, 2.136, 2.136], "ωB97M-V_bond_orders": [0.29, 0.29, 0.29, 0.29, 0.29, 0.29]}], "ωB97M-V_charges_e": {"Ru": 0.95, "H₂O, on average": 0.18}, "most_positive_proton": {"on": "O", "ωB97M-V_charge_e": 0.436, "B3LYP-D4_bond_length_Å": 0.972}, "ωB97M-V_levels_eV": {"highest filled": -8.436, "lowest empty": 0.302}, "ωB97M-V_dipole_D": 0.05, "ωB97M-V_SMD_solvation_energy_kJ_per_mol": -910.0, "B3LYP-D4_zero_point_energy_kJ_per_mol": 397.6, "B3LYP-D4_symmetric_stretch_of_the_bonds_to_the_centre_cm⁻¹": 395, "symmetry_number": 24, "searched": {"relaxations by the learned potential": 264, "constitutions ranked by DFT": 4, "forms that DFT began to relax": 5}, "its_clusters_with_outer_waters": [{"hydrogen_bonds_given_to_the_outer_waters": 12, "hydrogen_bonds_taken_from_them": 4, "ωB97M-V_charge_on_them_e": 0.64, "B3LYP-D4_bonds_to_the_centre_Å": {"H₂O": [2.15, 2.151, 2.154, 2.156, 2.156, 2.159]}, "ωB97M-V_chemical_potential_less_that_with_no_outer_waters_kJ_per_mol": -32.8}, {"hydrogen_bonds_given_to_the_outer_waters": 12, "hydrogen_bonds_taken_from_them": 5, "ωB97M-V_charge_on_them_e": 0.59, "B3LYP-D4_bonds_to_the_centre_Å": {"H₂O": [2.145, 2.152, 2.152, 2.159, 2.161, 2.165]}, "ωB97M-V_chemical_potential_less_that_with_no_outer_waters_kJ_per_mol": -34.3}, {"hydrogen_bonds_given_to_the_outer_waters": 12, "hydrogen_bonds_taken_from_them": 5, "ωB97M-V_charge_on_them_e": 0.61, "B3LYP-D4_bonds_to_the_centre_Å": {"H₂O": [2.147, 2.152, 2.154, 2.155, 2.155, 2.16]}, "ωB97M-V_chemical_potential_less_that_with_no_outer_waters_kJ_per_mol": -34.3}]}, {"species": "C₆H₄N₃⁻", "spin": "singlet", "ωB97M-V_most_negative_donor's_charge_e": -0.39, "ωB97M-V_levels_eV": {"highest filled": -8.042, "lowest empty": 1.337}, "ωB97M-V_dipole_D": 9.48, "ωB97M-V_SMD_solvation_energy_kJ_per_mol": -246.2, "B3LYP-D4_zero_point_energy_kJ_per_mol": 244.1, "symmetry_number": 2, "searched": {"relaxations by the learned potential": 176, "constitutions ranked by DFT": 1, "forms that DFT began to relax": 2}, "its_clusters_with_outer_waters": [{"hydrogen_bonds_given_to_the_outer_waters": 0, "hydrogen_bonds_taken_from_them": 5, "ωB97M-V_charge_on_them_e": -0.36, "ωB97M-V_chemical_potential_less_that_with_no_outer_waters_kJ_per_mol": -1.6}, {"hydrogen_bonds_given_to_the_outer_waters": 0, "hydrogen_bonds_taken_from_them": 5, "ωB97M-V_charge_on_them_e": -0.35, "ωB97M-V_chemical_potential_less_that_with_no_outer_waters_kJ_per_mol": -9.4}, {"hydrogen_bonds_given_to_the_outer_waters": 0, "hydrogen_bonds_taken_from_them": 4, "ωB97M-V_charge_on_them_e": -0.36, "ωB97M-V_chemical_potential_less_that_with_no_outer_waters_kJ_per_mol": -2.5}]}, {"species": "[Ru(C₆H₄N₃)(H₂O)₅]⁺", "spin": "singlet", "spins_tried": ["singlet"], "coordination_number": 6, "shape": "octahedral", "opposite_each_other": ["H₂O and H₂O", "H₂O and H₂O", "H₂O and ring N (like atom 2) of C₆H₄N₃"], "bonds_to_the_centre": [{"donor": "ring N (like atom 2) of C₆H₄N₃", "B3LYP-D4_lengths_Å": [1.976], "ωB97M-V_bond_orders": [0.54]}, {"donor": "H₂O", "B3LYP-D4_lengths_Å": [2.133, 2.134, 2.145, 2.145, 2.198], "ωB97M-V_bond_orders": [0.29, 0.29, 0.29, 0.29, 0.22]}], "ωB97M-V_charges_e": {"Ru": 0.89, "C₆H₄N₃": -0.62, "H₂O, on average": 0.15}, "most_positive_proton": {"on": "O", "ωB97M-V_charge_e": 0.435, "B3LYP-D4_bond_length_Å": 0.972}, "ωB97M-V_levels_eV": {"highest filled": -7.783, "lowest empty": 0.496}, "ωB97M-V_dipole_D": 13.19, "ωB97M-V_SMD_solvation_energy_kJ_per_mol": -314.8, "B3LYP-D4_zero_point_energy_kJ_per_mol": 585.0, "symmetry_number": 4, "searched": {"relaxations by the learned potential": 660, "constitutions ranked by DFT": 39, "forms that DFT began to relax": 9}, "B3LYP-D4_harmonic_wavenumbers_cm⁻¹": "35i 32 42 73 83 122 125 126 144 146 159 164 175 185 234 257 264 315 344 348 352 382 389 392 394 454 486 494 560 573 589 590 630 643 650 675 705 710 734 771 787 816 850 878 880 923 976 1009 1014 1040 1126 1144 1232 1259 1280 1328 1344 1420 1471 1520 1584 1586 1592 1594 1600 1618 1666 3178 3187 3197 3202 3395 3418 3725 3727 3748 3770 3772 3794 3797 3818", "B3LYP-D4_atoms_Å": "Ru 0.000 0.000 0.000; C 3.296 1.767 -1.576; C 4.299 2.736 -1.781; C 5.271 2.451 -2.730; C 5.262 1.234 -3.467; C 4.280 0.272 -3.275; C 3.287 0.550 -2.313; N 2.207 -0.170 -1.894; N 1.622 0.581 -0.969; N 2.222 1.740 -0.736; H 4.307 3.670 -1.215; H 6.067 3.176 -2.920; H 6.051 1.058 -4.203; H 4.274 -0.662 -3.841; O -1.835 -0.631 1.034; O 1.167 -0.903 1.540; O 0.129 1.861 1.059; O 0.149 -1.819 -1.126; O -1.246 0.913 -1.473; H -1.957 -0.229 1.909; H -1.892 -1.588 1.187; H 1.736 -1.623 1.218; H 1.773 -0.280 1.976; H 0.912 2.271 0.616; H -0.614 2.466 0.898; H -0.596 -1.986 -1.727; H 0.924 -1.609 -1.705; H -0.920 0.809 -2.383; H -2.147 0.549 -1.483", "its_clusters_with_outer_waters": [{"hydrogen_bonds_given_to_the_outer_waters": 9, "hydrogen_bonds_taken_from_them": 7, "ωB97M-V_charge_on_them_e": 0.27, "B3LYP-D4_bonds_to_the_centre_Å": {"ring N (like atom 2) of C₆H₄N₃": [1.995], "H₂O": [2.124, 2.131, 2.157, 2.159, 2.218]}, "ωB97M-V_chemical_potential_less_that_with_no_outer_waters_kJ_per_mol": -27.0}], "the_first_cluster's_B3LYP-D4_atoms_Å": "Ru 0.000 0.000 0.000; C 3.302 1.687 -1.741; C 4.426 2.521 -1.897; C 5.253 2.263 -2.982; C 4.978 1.212 -3.899; C 3.870 0.388 -3.756; C 3.027 0.639 -2.655; N 1.880 0.032 -2.235; N 1.495 0.676 -1.134; N 2.309 1.677 -0.805; H 4.634 3.328 -1.192; H 6.140 2.882 -3.141; H 5.662 1.052 -4.736; H 3.658 -0.419 -4.460; O -1.577 -0.844 1.311; O 1.368 -0.466 1.567; O -0.502 1.930 0.822; O 0.484 -1.922 -0.764; O -1.461 0.326 -1.556; H -1.752 -0.210 2.048; H -1.192 -1.638 1.754; H 2.306 -0.568 1.261; H 1.371 0.176 2.331; H 0.303 2.438 1.111; H -0.960 2.484 0.144; H -0.308 -2.451 -1.076; H 1.047 -1.765 -1.546; H -1.134 -0.021 -2.433; H -2.278 -0.193 -1.349; O 1.467 5.610 0.483; H 1.159 5.179 -0.354; H 0.684 6.055 0.841; O -1.645 -3.376 -1.375; H -2.389 -2.767 -1.180; H -1.561 -3.944 -0.571; O -1.706 3.017 -1.348; H -2.602 3.383 -1.375; H -1.776 2.066 -1.605; O 0.813 4.131 -1.741; H 1.331 3.356 -1.451; H -0.118 3.824 -1.673; O -1.613 1.172 3.151; H -1.368 1.679 2.340; H -2.380 1.622 3.534; O 3.912 -0.829 0.742; H 4.017 -0.779 -0.221; H 4.221 -1.718 0.975; O -3.392 -1.319 -0.625; H -4.341 -1.187 -0.485; H -2.949 -1.189 0.247; O -1.184 -4.763 0.961; H -0.585 -5.515 0.840; H -0.663 -4.096 1.464; O 1.835 3.060 1.525; H 1.758 4.009 1.273; H 2.142 2.587 0.700; O -0.318 -0.555 -3.803; H -0.445 -1.509 -3.916; H 0.557 -0.461 -3.339; O 1.238 1.303 3.576; H 0.263 1.329 3.657; H 1.461 2.064 2.994; O 0.061 -2.747 2.403; H 0.087 -2.829 3.368; H 0.702 -2.032 2.173"}], "notes_on_the_results": {"doubts": ["[Ru(H₂O)₆]²⁺: In a cluster with outer waters: It has an imaginary wavenumber of 140i cm⁻¹, which was counted as real, so it may not be a minimum."]}, "run_times": ["a search by a learned potential (OrbMol-v2, with a cheap continuum), with single points by B3LYP-D4 in C-PCM water in PySCF, 3 runs (3 to 19 atoms): 18 to 139 s each on 8 vCPUs (AMD EPYC).", "relaxation of the likeliest forms by B3LYP-D4 in C-PCM water, in PySCF (19 atoms): 277 s on 8 vCPUs (AMD EPYC).", "a search by a learned potential (OrbMol-v2, with a cheap continuum), with single points and forces by B3LYP-D4 in C-PCM water in PySCF (19 atoms): 185 s on 8 vCPUs (AMD EPYC).", "relaxation of the likeliest forms by B3LYP-D4 in C-PCM water, in PySCF, 2 runs (3 to 13 atoms): 17 to 59 s each on 4 vCPUs (AMD EPYC).", "vibrations by B3LYP-D4 in C-PCM water, in PySCF, 2 runs (3 to 13 atoms): 5 to 371 s each on 4 vCPUs (AMD EPYC).", "def2-TZVPD single points in PySCF, in four functionals in SMD water, and in ωB97M-V also in C-PCM and a vacuum, 5 runs (3 to 19 atoms): 11 to 420 s each on 4 vCPUs (AMD EPYC, Intel Xeon).", "vibrations by B3LYP-D4 in C-PCM water, in PySCF, 2 runs (19 to 29 atoms): 309 to 1,027 s each on 16 vCPUs (AMD EPYC, Intel Xeon).", "a search of outer waters by a learned potential (OrbMol-v2, with a cheap continuum), 7 runs (49 to 65 atoms): 922 to 1,734 s each on 32 vCPUs (AMD EPYC).", "relaxation with outer waters by B3LYP-D4 in C-PCM water, in PySCF, 6 runs (49 to 55 atoms): 421 to 801 s each on 16 vCPUs (AMD EPYC).", "vibrations with outer waters by B3LYP-D4 in C-PCM water, in PySCF, 16 runs (49 to 65 atoms): 1,008 to 3,575 s each on 32 vCPUs (AMD EPYC, Intel Xeon).", "def2-TZVPD single points in PySCF, in three functionals in SMD water, 6 runs (49 to 55 atoms): 663 to 1,195 s each on 16 vCPUs (AMD EPYC, Intel Xeon).", "a search by a learned potential (OrbMol-v2, with a cheap continuum), with single points by B3LYP-D4 in C-PCM water in PySCF (29 atoms): 678 s on 16 vCPUs (AMD EPYC).", "relaxation of the likeliest forms by B3LYP-D4 in C-PCM water, in PySCF (29 atoms): 1,075 s on 16 vCPUs (AMD EPYC).", "a search by a learned potential (OrbMol-v2, with a cheap continuum), with single points and forces by B3LYP-D4 in C-PCM water in PySCF, 2 runs (29 atoms): 732 to 788 s each on 16 vCPUs (AMD EPYC).", "def2-TZVPD single points in PySCF, in four functionals in SMD water, and in ωB97M-V also in C-PCM and a vacuum, 3 runs (29 atoms): 1,025 to 1,483 s each on 8 vCPUs (Intel Xeon).", "relaxation with outer waters by B3LYP-D4 in C-PCM water, in PySCF (65 atoms): 2,013 s on 32 vCPUs (Intel Xeon).", "def2-TZVPD single points in PySCF, in three functionals in SMD water (65 atoms): 2,592 s on 32 vCPUs (AMD EPYC)."]}